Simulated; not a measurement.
{"material": "amorphous Sn₀.₉Al₀.₁O₁.₉₅ on GaN", "family": "amorphous insulators on GaN and silicon carbide", "design": {"channel": "GaN", "host": "Sn", "guest": "Al", "share": 0.1, "nitrogen": 0}, "what": "one cell of amorphous Sn₀.₉Al₀.₁O₁.₉₅", "formula": "Al4Sn34O74", "method": "Quenched from the melt with the learned potential PET-MAD, which also gave the vibrations, and relaxed with its cell in r²SCAN (our DFT code). The gap with vibrations is from one snapshot, so its difference from the gap at rest is noisy. A gap is at Γ. It passes over one filled level for every 20 anions, and up to as many empty ones that are spread over fewer than ten atoms. The optical permittivity is from r²SCAN in VASP.", "check_against_measurements": {"summary": "Barriers for holes were compared with 18 photoemission values from three groups, mostly of simple oxides on GaN. A change of insulator within one group's values was 0.63 eV off, against 1.03 eV for predicting no change, but among the metal oxides alone it was hardly better than predicting no change. Barriers for electrons failed the same check (1.6 eV off, no better than no change), and oxynitrides, the interface's own dipole and the other properties are unchecked.", "properties": {"barrier for holes": {"bar": "missed, with an error in a change of 0.63 eV, where 0.5 was allowed and predicting no change gives 1.03", "least_change_taken_as_resolved": "0.65 eV"}}, "failed": {"barrier for electrons": "an error in a change of 1.63 eV, against a bar of 0.50 and 1.60 for predicting no change"}}, "known_limit": "Against 12 measured cases on GaN and SiC, ten of this method's conduction edges were within about 0.8 eV, as often high as low. MgO's was about 3 eV too low, and that of an oxide of Al and Ti 1.5 eV too high. So a change in the barrier for electrons between insulators was no better than predicting none.", "caveats": ["By our own rule, a cell is partly crystallised if its cations' strongest Bragg peak is over half a perfect crystal's. Glassy ones have 0.15 to 0.4 of it, and some lie between.", "The hybrid's gaps of these glasses can miss those of real films by about 2 eV either way. Silica's is 9.9 eV against a measured 8.9 (Afanas'ev and Stesmans, 2000), and MgO's barriers on GaN are 2.3 eV for holes and 0.1 for electrons, against a measured 1.2 and 2.8 (Supardan and colleagues, 2019)."], "quench_ps": 14.7, "partly_crystallised": false, "density_g_cm3": 5.76, "optical_permittivity_zz": 3.877, "gap_ev": {"r2scan": 1.609, "hse06": 2.618, "dielectric_dependent_pbe0": 3.424, "dielectric_dependent_pbe0_with_vibrations": 3.266}, "cations": {"Al": {"anions_around": 4.25, "median_bond_angstrom": 1.791}, "Sn": {"anions_around": 5.618, "median_bond_angstrom": 2.064}}, "largest_force_left_ev_angstrom": 0.031, "structure_from_learned_potential": {"lattice_angstrom": [[11.549, 0.0, 0.0], [0.0, 11.549, 0.0], [0.0, 0.0, 11.549]], "sites_fractional": [["O", 0.5815, 0.2298, 0.1131], ["O", 0.8218, 0.7752, 0.2425], ["O", 0.2269, 0.1865, 0.7761], ["Sn", 0.488, 0.0123, 0.8977], ["Sn", 0.0385, 0.4571, 0.2891], ["O", 0.5766, 0.8001, 0.3298], ["O", 0.6586, 0.5703, 0.3235], ["Sn", 0.0289, 0.528, 0.9442], ["Sn", 0.1789, 0.3482, 0.7801], ["O", 0.1028, 0.5153, 0.1117], ["Sn", 0.6489, 0.0796, 0.1073], ["O", 0.2209, 0.9843, 0.1478], ["O", 0.7289, 0.6231, 0.8061], ["Sn", 0.7791, 0.4754, 0.4508], ["Sn", 0.5668, 0.6861, 0.7892], ["Sn", 0.0534, 0.059, 0.4426], ["Sn", 0.5083, 0.9109, 0.6383], ["O", 0.9875, 0.6941, 0.9244], ["Sn", 0.4841, 0.4323, 0.6167], ["O", 0.5155, 0.5206, 0.761], ["O", 0.1125, 0.9845, 0.5844], ["O", 0.7965, 0.1767, 0.1515], ["Sn", 0.415, 0.529, 0.9309], ["Sn", 0.692, 0.4855, 0.9451], ["O", 0.3424, 0.3719, 0.6964], ["O", 0.9382, 0.1638, 0.9574], ["O", 0.381, 0.1913, 0.5428], ["Al", 0.3041, 0.5866, 0.436], ["O", 0.4441, 0.0406, 0.7304], ["O", 0.7887, 0.666, 0.0424], ["O", 0.6215, 0.0493, 0.2818], ["O", 0.5281, 0.4105, 0.9829], ["O", 0.9065, 0.5617, 0.2902], ["O", 0.9334, 0.5895, 0.6947], ["O", 0.3933, 0.0239, 0.2885], ["Sn", 0.973, 0.1719, 0.125], ["Sn", 0.4913, 0.1211, 0.4015], ["O", 0.1433, 0.2185, 0.1258], ["O", 0.2103, 0.5881, 0.3163], ["O", 0.4537, 0.1851, 0.8945], ["O", 0.9925, 0.9019, 0.3847], ["Sn", 0.074, 0.9095, 0.2214], ["O", 0.3568, 0.7894, 0.1883], ["O", 0.8499, 0.8466, 0.6763], ["O", 0.7337, 0.4505, 0.1168], ["O", 0.1437, 0.5242, 0.7955], ["Sn", 0.5976, 0.6712, 0.4537], ["Sn", 0.7698, 0.6051, 0.2003], ["O", 0.5524, 0.2816, 0.678], ["O", 0.5652, 0.863, 0.8073], ["O", 0.613, 0.5095, 0.5311], ["O", 0.942, 0.3356, 0.1946], ["O", 0.1965, 0.1422, 0.3894], ["O", 0.6615, 0.0509, 0.9216], ["O", 0.1763, 0.3615, 0.3122], ["Al", 0.4766, 0.2732, 0.0167], ["Sn", 0.7111, 0.9032, 0.2985], ["O", 0.0789, 0.746, 0.1853], ["Al", 0.3305, 0.8966, 0.072], ["O", 0.3263, 0.9412, 0.9158], ["O", 0.4763, 0.9792, 0.067], ["Sn", 0.22, 0.3717, 0.069], ["O", 0.2441, 0.7676, 0.0076], ["O", 0.5683, 0.6213, 0.9579], ["O", 0.7645, 0.909, 0.4584], ["O", 0.9636, 0.4483, 0.4624], ["O", 0.6312, 0.1888, 0.4652], ["O", 0.5717, 0.7468, 0.6147], ["O", 0.148, 0.3388, 0.5766], ["O", 0.7811, 0.6579, 0.4921], ["Sn", 0.8871, 0.8013, 0.5027], ["Sn", 0.6964, 0.2009, 0.6182], ["Sn", 0.2749, 0.1422, 0.2232], ["Sn", 0.4032, 0.8529, 0.3443], ["O", 0.0221, 0.0754, 0.2627], ["O", 0.7102, 0.3339, 0.8607], ["Sn", 0.1934, 0.8361, 0.5634], ["Sn", 0.0944, 0.6152, 0.6542], ["O", 0.3872, 0.2441, 0.3254], ["Sn", 0.3898, 0.2028, 0.7225], ["O", 0.0414, 0.7333, 0.5305], ["Sn", 0.2703, 0.2976, 0.452], ["O", 0.8215, 0.8594, 0.8922], ["O", 0.4212, 0.6847, 0.4237], ["O", 0.2391, 0.8561, 0.399], ["Sn", 0.2276, 0.6632, 0.158], ["O", 0.935, 0.164, 0.5011], ["O", 0.3493, 0.2603, 0.103], ["Sn", 0.8548, 0.8239, 0.0631], ["O", 0.3383, 0.8468, 0.6678], ["O", 0.9968, 0.3233, 0.7421], ["O", 0.1329, 0.7728, 0.7336], ["O", 0.3249, 0.5339, 0.0864], ["O", 0.4759, 0.9548, 0.4775], ["O", 0.7969, 0.3474, 0.5891], ["O", 0.0903, 0.3627, 0.944], ["Sn", 0.9729, 0.313, 0.5709], ["O", 0.7529, 0.3517, 0.3424], ["O", 0.7217, 0.9247, 0.1218], ["O", 0.3046, 0.3947, 0.9128], ["Sn", 0.7611, 0.9847, 0.7875], ["Sn", 0.8721, 0.7169, 0.7935], ["Al", 0.781, 0.325, 0.2003], ["O", 0.969, 0.9455, 0.0873], ["O", 0.8766, 0.4558, 0.9271], ["O", 0.3864, 0.676, 0.8344], ["Sn", 0.8728, 0.2844, 0.8595], ["O", 0.6571, 0.0205, 0.6538], ["O", 0.8164, 0.1491, 0.7416], ["O", 0.2374, 0.6392, 0.5644], ["O", 0.3682, 0.4507, 0.4774], ["Sn", 0.2697, 0.8009, 0.8342]]}, "structure_after_r2scan": {"lattice_angstrom": [[11.587, -0.182, -0.05], [-0.182, 11.386, -0.059], [-0.05, -0.059, 11.645]], "sites_fractional": [["O", 0.5778, 0.226, 0.1152], ["O", 0.8255, 0.7763, 0.242], ["O", 0.2285, 0.1797, 0.7835], ["Sn", 0.4877, 0.0125, 0.8969], ["Sn", 0.0568, 0.4664, 0.2706], ["O", 0.576, 0.7969, 0.3289], ["O", 0.6699, 0.5681, 0.331], ["Sn", 0.0234, 0.5354, 0.8983], ["Sn", 0.1788, 0.3417, 0.772], ["O", 0.1117, 0.5128, 0.1085], ["Sn", 0.6471, 0.0774, 0.1091], ["O", 0.2191, 0.9882, 0.1403], ["O", 0.7385, 0.6412, 0.7953], ["Sn", 0.7839, 0.4835, 0.4683], ["Sn", 0.5771, 0.6886, 0.7846], ["Sn", 0.0533, 0.0588, 0.4393], ["Sn", 0.5022, 0.9082, 0.6331], ["O", 0.9823, 0.7039, 0.9327], ["Sn", 0.4839, 0.4282, 0.6155], ["O", 0.5128, 0.5235, 0.7564], ["O", 0.108, 0.9782, 0.5785], ["O", 0.7971, 0.1765, 0.1607], ["Sn", 0.4252, 0.5315, 0.9257], ["Sn", 0.6996, 0.4894, 0.9631], ["O", 0.3419, 0.3644, 0.6882], ["O", 0.9357, 0.1682, 0.9622], ["O", 0.3772, 0.1834, 0.5423], ["Al", 0.3014, 0.5799, 0.4307], ["O", 0.4458, 0.0377, 0.7298], ["O", 0.7851, 0.6537, 0.0517], ["O", 0.6191, 0.0462, 0.2807], ["O", 0.5312, 0.4158, 0.9926], ["O", 0.9224, 0.5604, 0.311], ["O", 0.9454, 0.5852, 0.7368], ["O", 0.3902, 0.025, 0.2848], ["Sn", 0.9731, 0.1784, 0.1269], ["Sn", 0.4845, 0.1236, 0.3993], ["O", 0.1431, 0.2389, 0.1375], ["O", 0.2184, 0.5714, 0.3023], ["O", 0.4554, 0.186, 0.8935], ["O", 0.9944, 0.899, 0.3796], ["Sn", 0.0721, 0.9079, 0.2157], ["O", 0.3546, 0.7921, 0.1842], ["O", 0.8526, 0.8618, 0.6738], ["O", 0.7374, 0.4455, 0.1332], ["O", 0.1515, 0.5199, 0.767], ["Sn", 0.595, 0.6686, 0.4515], ["Sn", 0.7878, 0.6003, 0.2144], ["O", 0.5518, 0.2795, 0.6789], ["O", 0.5765, 0.8691, 0.8014], ["O", 0.6121, 0.5072, 0.5313], ["O", 0.9464, 0.3425, 0.1918], ["O", 0.1986, 0.1349, 0.3844], ["O", 0.6598, 0.0543, 0.9238], ["O", 0.1304, 0.3583, 0.3722], ["Al", 0.4793, 0.274, 0.0175], ["Sn", 0.7104, 0.9024, 0.2942], ["O", 0.0869, 0.7411, 0.1933], ["Al", 0.3276, 0.8977, 0.0668], ["O", 0.3269, 0.9372, 0.9106], ["O", 0.4754, 0.9779, 0.0643], ["Sn", 0.2245, 0.3779, 0.0508], ["O", 0.2389, 0.765, 0.0021], ["O", 0.5806, 0.6249, 0.9515], ["O", 0.7664, 0.9193, 0.4519], ["O", 0.9675, 0.4789, 0.523], ["O", 0.6219, 0.2026, 0.4613], ["O", 0.5679, 0.7459, 0.6102], ["O", 0.1446, 0.317, 0.591], ["O", 0.7795, 0.6658, 0.5021], ["Sn", 0.8847, 0.814, 0.5015], ["Sn", 0.6897, 0.1982, 0.6146], ["Sn", 0.2754, 0.1467, 0.2182], ["Sn", 0.4012, 0.8506, 0.3425], ["O", 0.0202, 0.0754, 0.2569], ["O", 0.7049, 0.3378, 0.8717], ["Sn", 0.1875, 0.8275, 0.5627], ["Sn", 0.0741, 0.5888, 0.6244], ["O", 0.3798, 0.2518, 0.3261], ["Sn", 0.3883, 0.1984, 0.7242], ["O", 0.0257, 0.7319, 0.5368], ["Sn", 0.2645, 0.2912, 0.4605], ["O", 0.821, 0.8692, 0.8923], ["O", 0.4202, 0.6794, 0.4193], ["O", 0.2406, 0.848, 0.4015], ["Sn", 0.2296, 0.6608, 0.1475], ["O", 0.9341, 0.1596, 0.4995], ["O", 0.348, 0.2622, 0.0951], ["Sn", 0.8493, 0.8184, 0.0579], ["O", 0.3363, 0.8397, 0.6631], ["O", 0.9885, 0.3209, 0.7459], ["O", 0.1301, 0.7634, 0.7287], ["O", 0.3312, 0.5372, 0.0758], ["O", 0.4751, 0.9548, 0.4735], ["O", 0.7947, 0.344, 0.5933], ["O", 0.0947, 0.3746, 0.9307], ["Sn", 0.9694, 0.3097, 0.5747], ["O", 0.7845, 0.3556, 0.3588], ["O", 0.7207, 0.9212, 0.1195], ["O", 0.3115, 0.3961, 0.9004], ["Sn", 0.7474, 0.9841, 0.7862], ["Sn", 0.8835, 0.7373, 0.7905], ["Al", 0.7911, 0.3251, 0.2144], ["O", 0.9704, 0.9368, 0.0821], ["O", 0.8792, 0.4533, 0.9407], ["O", 0.3973, 0.6857, 0.8405], ["Sn", 0.8644, 0.2839, 0.863], ["O", 0.6538, 0.0191, 0.6436], ["O", 0.8061, 0.1504, 0.7444], ["O", 0.2202, 0.634, 0.5458], ["O", 0.365, 0.4478, 0.4792], ["Sn", 0.267, 0.7932, 0.8281]]}, "run_times": ["r²SCAN and HSE06 on the channel's crystal in our DFT code (4 atoms): 11 s on 16 vCPUs (Intel Xeon).", "melt, quench and vibrations of the glass with PET-MAD, 6 runs (112 atoms): 1,582 to 2,910 s each on 4 vCPUs (AMD EPYC, Intel Xeon).", "r²SCAN relaxation of the glass in our DFT code, 6 runs (112 atoms): 161 to 542 s each on 16 vCPUs (AMD EPYC).", "levels of the glass in our DFT code, once with HSE06 and twice with dielectric-dependent PBE0, 6 runs (112 atoms): 300 to 754 s each on 16 vCPUs (AMD EPYC, Intel Xeon).", "melt and quench of the insulator on the channel with PET-MAD, 10 runs (295 atoms): 721 to 1,666 s each on 16 vCPUs (AMD EPYC, Intel Xeon).", "r²SCAN relaxation of the stack in our DFT code, 10 runs (385 atoms): 382 to 827 s each on 16 vCPUs (AMD EPYC, Intel Xeon)."]}